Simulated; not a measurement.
{"formula": "Sr5Bi2O2", "space_group": "P4/mmm", "property": "Seebeck coefficient against doping and temperature", "of": {"carriers": "electrons"}, "method": {"name": "Boltzmann equation at a constant relaxation time, on HSE06's bands with spin–orbit coupling, as our own script fitted them to its levels and r²SCAN's", "program": "The DFT code and BoltzTraP2 26.3.1", "known_error": "In our tests on 16 doped crystals with gaps under 1 eV in r²SCAN, it missed 66 measured coefficients by 20 μV/K in the median, and nine in ten by under 70. Our checks add no k-points between the lines that a note describes, so a value can occasionally be off by several times what they show, above all where many bands cross near an edge, as in a supercell."}, "notes": ["Each mass is that of one parabolic band with as many electrons and the same conductivity or Seebeck coefficient. Those are of the electrons alone, and count the undoped crystal's own among them.", "The values without an axis are for grains of all orientations side by side.", "While one sign of carrier conducts, the coefficient depends on how the relaxation time changes with energy, and not on its length. The second set of values has scattering in proportion to the density of states, which in doped crystals missed measurements by more, nearly always falling short, and sometimes had the wrong sign.", "The highest power factor is sought among the dopings of 10¹⁷ to 10²¹ per cm³ that give the coefficient the carriers' own sign, and leave the Fermi level within 0.5 eV of the gap.", "Doping only moves the Fermi level in the static crystal's bands, which is crude at 10²¹ per cm³. Phonon drag and polarons are left out, and whether the crystal can be so doped or so heated isn't calculated.", "The remaining notes are on the crystal's structure and ground state.", "The ground state's two gaps alone don't show whether spin–orbit coupling has inverted the bands.", "Without spin–orbit coupling, the gap in r²SCAN+rVV10 of a compound of Pb, Bi or Po can be far wider than the real one, as it is in PbTe and Bi₂Te₃.", "With spin–orbit coupling a gap in r²SCAN+rVV10 is usually too narrow, unless the bands are inverted, so it needn't be nearer the real one than the gap without."], "caution": "Some of these results are doubtful; see the notes after them.", "structure": {"cell": {"a": 5.063, "c": 10.015}, "sites": [["Sr", "1a", 0, 0, 0], ["Sr", "4i", 0, 0.5, 0.2794], ["Bi", "1c", 0.5, 0.5, 0], ["Bi", "1d", 0.5, 0.5, 0.5], ["O", "2g", 0, 0, 0.2404]], "relaxed_in": "r²SCAN+rVV10", "starting_structure": "a calculated one from the Alexandria database"}, "values": {"net_doping_per_cm3": [1e+18, 1e+19, 1e+20, 1e+21], "seebeck_coefficient_microvolt_per_K": {"300 K": [-343, -160, -42, null], "600 K": [-431, -240, -83, null], "900 K": [-364, -290, -122, null]}, "seebeck_coefficient_with_scattering_by_density_of_states_microvolt_per_K": {"300 K": [-290, -115, -14, null], "600 K": [-376, -186, -37, null], "900 K": [-295, -231, -64, null]}, "seebeck_coefficient_by_axis_microvolt_per_K": {"a": {"300 K": [-342, -162, -53, null], "600 K": [-440, -253, -103, null], "900 K": [-169, -310, -151, null]}, "c": {"300 K": [-343, -159, -38, null], "600 K": [-429, -236, -77, null], "900 K": [-442, -285, -112, null]}}, "conductivity_over_relaxation_time_1e18_per_ohm_m_s": {"300 K": [0.14, 1.4, 10, null], "600 K": [0.13, 1.2, 9.7, null], "900 K": [0.14, 1.1, 9.0, null]}, "conductivity_over_relaxation_time_by_axis_1e18_per_ohm_m_s": {"a": {"300 K": [0.043, 0.41, 3.6, null], "600 K": [0.04, 0.39, 3.6, null], "900 K": [0.06, 0.37, 3.5, null]}, "c": {"300 K": [0.34, 3.3, 24, null], "600 K": [0.3, 2.9, 22, null], "900 K": [0.3, 2.5, 20, null]}}, "undoped_seebeck_coefficient_microvolt_per_K": {"300 K": 34, "600 K": -20, "900 K": -23}, "undoped_seebeck_coefficient_with_scattering_by_density_of_states_microvolt_per_K": {"300 K": 380, "600 K": 113, "900 K": 18}, "undoped_seebeck_coefficient_by_axis_microvolt_per_K": {"a": {"300 K": 812, "600 K": 430, "900 K": 299}, "c": {"300 K": -1011, "600 K": -543, "900 K": -364}}, "undoped_conductivity_over_relaxation_time_1e18_per_ohm_m_s": {"300 K": 4.6e-06, "600 K": 0.0058, "900 K": 0.083}, "undoped_conductivity_over_relaxation_time_by_axis_1e18_per_ohm_m_s": {"a": {"300 K": 3.9e-06, "600 K": 0.0047, "900 K": 0.064}, "c": {"300 K": 5.9e-06, "600 K": 0.0081, "900 K": 0.12}}, "undoped_carriers_of_each_sign_per_cm3": {"300 K": 15000000000000.0, "600 K": 2.3e+16, "900 K": 3.9e+17}, "fermi_level_above_the_conduction_band_bottom_eV": {"300 K": [-0.04, 0.04, 0.22, null], "600 K": [-0.13, 0.0, 0.2, null], "900 K": [-0.24, -0.07, 0.18, null]}, "conductivity_mass_in_electron_masses": {"300 K": [0.2, 0.21, 0.27, null], "600 K": [0.22, 0.23, 0.29, null], "900 K": [0.25, 0.26, 0.31, null]}, "seebeck_mass_in_electron_masses": {"300 K": [0.31, 0.31, 0.3, null], "600 K": [0.31, 0.31, 0.31, null], "900 K": [0.32, 0.32, 0.33, null]}, "highest_power_factor_over_relaxation_time_1e10_W_per_m_K2_s": {"300 K": 3.5, "600 K": 8.5, "900 K": 14}, "doping_at_that_power_factor_per_cm3": {"300 K": 1e+19, "600 K": 3e+19, "900 K": 6e+19}, "seebeck_coefficient_at_that_power_factor_microvolt_per_K": {"300 K": -141, "600 K": -152, "900 K": -154}, "gap_of_these_bands_eV": 0.63}, "ground_state": {"method": "r²SCAN+rVV10", "program": "dft", "energy_above_hull_meV_per_atom": 61, "magnetic_order": "none"}, "notes_on_the_results": {"notes": ["The bands are r²SCAN's, corrected by a fit to HSE06's own levels at 42 k-points. Near the edges the fit misses a point that is left out of it by about 4 meV, on average.", "The bands have a gap of 0.63 eV, against a gap of 0.47 eV in r²SCAN with spin–orbit coupling.", "Within 0.3 eV of their bottom, the conduction bands have minima at Γ (one valley).", "The sums count the calculated bands' states within 1.2 eV of the band edges, with BoltzTraP2's limit on the Fermi function's argument (fd._FD_XMAX) set to 60. For the second set, our script finds the mean squared velocity at each energy in bins of 0.005 meV, on up to eight randomly shifted k-meshes.", "BoltzTraP2 interpolated the bands from 560 k-points that symmetry leaves distinct, and misses further points near the edges by about 1 meV. The crystal's lattice planes lie up to 10.0 Å apart, so each k-point near a band edge was put on a line of 16 across the zone, at right angles to those planes. As a check, the sums were repeated with lines of half as many, and with a Fourier series that is smoother from one line to the next, each time with other random shifts. That changes the given tables of Seebeck coefficients and conductivities by 2% or less, with a coefficient's size taken as at least 86 μV/K and at most 500.", "The undoped crystal's own electrons and holes change the coefficient by 10 μV/K or more up to 10¹⁸ per cm³ at 900 K, and the second set's often at heavier doping and lower temperature too. Those values hang on the gap, and on giving electrons and holes the same relaxation time.", "The undoped values hang on the gap, and the coefficient above all on the assumption that electrons and holes have the same relaxation time. At 600 and 900 K the two sets disagree even in its sign, so the bands alone don't settle it. At 300 and 600 K they hold only for a perfect crystal, since a real one's defects can outnumber so few carriers.", "A null Seebeck coefficient at one doping is where the Fermi level would lie over 0.5 eV beyond the gap, which wasn't calculated."]}, "run_times": {"this_property": ["r²SCAN single point, 2 runs (9 atoms): 6 s (75 k-points) and 7 s (144 k-points) on 4 vCPUs (AMD EPYC).", "r²SCAN single point with band energies, 2 runs (9 atoms, 100 k-points): 7 s (bands at 3 k-points) and 15 s (bands at 70 k-points) on 4 vCPUs (AMD EPYC).", "r²SCAN+SOC single point with band energies, 6 runs (9 atoms, 64 k-points): from 8 s (bands at 6 k-points) to 18 s (bands at 45 k-points) on 16 vCPUs (AMD EPYC), summing to 76 s.", "Gaussian-process model of a hybrid's correction to the bands, 3 runs: 1 s each on 4 vCPUs (AMD EPYC), summing to 3 s.", "HSE06+SOC single point with band energies, 2 runs (9 atoms, 18 k-points, light settings): 69 s (bands at 20 k-points) and 75 s (bands at 16 k-points) on 16 vCPUs (AMD EPYC).", "r²SCAN+SOC single point with band energies, 3 runs (9 atoms, 64 k-points, bands at 149 k-points): 30 to 98 s each on 16 vCPUs (Intel Xeon), summing to 2.8 min.", "BoltzTraP2, band interpolation and Boltzmann transport, 3 runs (9 atoms, 6 bands): from 13 s (393 irreducible k-points) to 15 s (560 irreducible k-points) on 4 vCPUs (AMD EPYC), summing to 41 s.", "BoltzTraP2, band interpolation and search for valleys (9 atoms, 6 bands, 119 irreducible k-points): 4 s on 4 vCPUs (AMD EPYC).", "Together these used 1.8 vCPU-hours."]}}